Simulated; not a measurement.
{"material": "amorphous Ti₆₀Si₂₀La₁₄Hf₆ oxide", "nominal_atomic_percent": {"Hf": 2.05, "La": 4.78, "O": 65.87, "Si": 6.83, "Ti": 20.48}, "how_its_cells_were_made": "The learned potential PET-MAD-S 1.6 cooled 6 melts of about 99 atoms (starting temperature 2900 to 3600 K) at 64 to 79 K/ps, with its pressure corrected to DFT's, to 45% of their starting temperature, and then to 300 K in a few ps. VASP, in r²SCAN+rVV10 without spin, then relaxed each glass's atoms and volume at 0 K. Springs kept the hot anions from pairing. So fast a quench leaves more disorder than a real glass has, and the composition may really crystallise or unmix.", "cell": "Number 2 of 6. One cell's values scatter about the glass's.", "atoms_in_the_cell": {"Hf": 2, "La": 6, "O": 65, "Si": 6, "Ti": 20}, "structure": {"method": "A learned potential's quench, last relaxed in r²SCAN+rVV10 by our DFT code.", "cubic_cell_side_angstrom": 10.801, "positions_angstrom": {"Hf": [[6.6, 6.32, 4.21], [5.54, 2.96, 5.58]], "La": [[2.48, 1.41, 2.03], [3.4, 0.17, 5.49], [6.19, 10.42, 7.96], [8.2, 6.9, 7.49], [9.55, 3.35, 5.92], [4.06, 4.43, 8.86]], "O": [[10.13, 8.76, 7.58], [0.39, 5.48, 1.51], [1.63, 3.47, 2.75], [9.66, 10.73, 10.73], [4.0, 6.2, 10.47], [6.12, 7.22, 0.51], [8.12, 7.73, 4.39], [5.75, 4.83, 1.43], [4.28, 2.44, 3.96], [1.46, 0.83, 4.11], [3.7, 3.68, 6.47], [9.92, 7.5, 2.68], [8.32, 5.44, 5.28], [9.06, 6.39, 0.27], [4.53, 0.78, 9.77], [0.31, 2.41, 0.9], [1.29, 9.34, 9.28], [1.84, 0.45, 10.68], [1.88, 8.09, 7.04], [6.21, 6.9, 6.12], [7.18, 5.29, 9.41], [3.72, 6.94, 5.47], [1.03, 3.04, 6.09], [0.45, 6.83, 8.9], [5.89, 10.22, 0.88], [6.76, 9.73, 3.38], [7.77, 5.97, 2.54], [0.02, 1.58, 8.82], [8.66, 3.58, 1.79], [6.43, 3.81, 7.32], [10.51, 4.86, 3.77], [0.29, 8.07, 0.48], [3.61, 8.19, 1.5], [7.77, 9.26, 6.41], [5.41, 7.41, 3.01], [2.17, 9.07, 4.62], [9.9, 0.94, 5.74], [5.98, 3.04, 9.79], [2.78, 0.34, 7.71], [0.33, 4.3, 9.68], [4.18, 9.1, 9.4], [8.56, 0.34, 7.8], [5.68, 4.53, 4.14], [10.0, 2.38, 3.52], [8.46, 2.92, 8.79], [10.8, 7.01, 5.45], [4.52, 6.76, 8.01], [3.49, 5.18, 2.44], [7.39, 2.52, 4.55], [9.91, 5.11, 7.49], [4.75, 9.13, 6.56], [6.94, 1.53, 1.7], [5.4, 1.16, 6.32], [4.51, 2.44, 1.31], [2.7, 2.92, 9.83], [9.9, 9.62, 4.53], [1.84, 5.01, 7.63], [2.02, 5.23, 5.02], [1.82, 7.11, 3.24], [8.25, 8.96, 1.39], [1.12, 10.0, 2.0], [7.35, 0.74, 10.11], [6.7, 8.2, 8.81], [3.84, 10.19, 3.02], [8.93, 0.31, 2.67]], "Si": [[10.3, 6.86, 1.2], [0.39, 5.29, 8.42], [0.77, 8.25, 8.18], [7.1, 3.77, 8.83], [2.15, 4.13, 6.23], [4.75, 7.52, 6.56]], "Ti": [[5.34, 9.28, 2.37], [4.49, 6.47, 1.4], [4.73, 3.8, 2.66], [5.66, 1.55, 0.11], [5.16, 7.63, 9.58], [10.51, 0.58, 4.07], [9.31, 9.99, 6.42], [2.97, 10.56, 9.3], [9.09, 1.2, 9.23], [0.47, 9.87, 0.19], [8.56, 9.06, 3.23], [0.98, 2.62, 9.98], [7.37, 5.84, 0.82], [1.63, 5.21, 3.19], [2.36, 8.84, 2.76], [7.83, 10.66, 0.99], [9.61, 6.42, 4.29], [8.13, 2.14, 2.94], [1.92, 7.37, 5.32], [10.44, 3.67, 2.09]]}}, "density": {"method": "The volume that VASP's r²SCAN+rVV10 gave after the learned potential's quench.", "known_error": "It was 4% from the measured density (root mean square) in 45 oxide glasses and dense films.", "g_per_cm3": 4.42}, "thermal_conductivity": {"method": "Calculated by the harmonic theory of Allen and Feldman, in r²SCAN+rVV10 without spin, by our plane-wave PAW DFT code. That relaxed the cell's atoms again at its volume, to 0.003 eV/Å, and found its force constants by perturbation theory, at 500 eV and Γ. They were interpolated to 4×4×4 wavevectors, with the long-ranged forces of the Born charges. A mode's diffusivity sums its couplings to the others by the heat flux, and we gave that sum's delta function a Gaussian's standard deviation of 1.2 meV, which is four spacings of the lower half of the modes. The modes have Bose–Einstein statistics, and the structure is frozen at every temperature. Anharmonicity, the long free paths of sound waves, any electrons' heat and a film's interfaces are left out.", "known_error": "It usually reads low, and it failed its check on films. For about 55 bulk oxide glasses at room temperature, it gave a median 0.8 of the measured value, and 0.65 to 1.1 for eight in ten. About a quarter of those were measured as diffusivities, which we multiplied by our own heat capacities. For 19 oxide and nitride films the median was 0.8 too, but that range was 0.5 to 1.6, and it predicted the changes between one laboratory's films no better than assuming none. In–Zn and In–Ga–Zn oxides read 0.45 to 0.75, and no oxide of Hf or Zr could be checked. Other temperatures are nearly unchecked, and the cold values can be much lower still, as Si₃N₄'s was at 100 K.", "at_300_k_w_per_m_k": 0.872, "along_x_y_and_z_at_300_k_w_per_m_k": [0.888, 0.9, 0.828], "by_temperature_w_per_m_k": {"100 K": 0.419, "150 K": 0.59, "200 K": 0.715, "250 K": 0.806, "300 K": 0.872, "400 K": 0.957, "500 K": 1.01, "600 K": 1.04}}, "dielectric_response": {"method": "Perturbation theory in r²SCAN+rVV10 by our DFT code, on a shifted 2×2×2 mesh, with the ions' part from the harmonic modes at Γ. One soft mode can dominate that part in a cell.", "known_error": "These weren't themselves checked against measurements. In 356 oxide cells both constants were a median 2% above those of a method in VASP, whose static constant erred by about 25% against measured oxides. That one was 1.6 to 1.8 times too high for five of nine films with much La or Zr, and only 0.4 to 0.6 of the four highest measured constants, those of Nb₂O₅, SrTa₂O₆, LaLuO₃ and a bismuth borate.", "electronic_dielectric_constant": 4.33, "static_dielectric_constant": 20.2, "mean_born_charges_e": {"Hf": 5.38, "La": 4.45, "O": -2.36, "Si": 3.8, "Ti": 4.66}}, "run_times": ["r²SCAN+rVV10 relaxation, perturbation theory with a field and Allen–Feldman sums in our DFT code (99 atoms): 487 s on 16 vCPUs (AMD EPYC)."]}